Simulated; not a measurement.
{"formula": "Sc3Au9Zn2", "space_group": "Immm", "property": "relaxed structure and formation energy", "method": {"name": "r²SCAN", "program": "our DFT code", "known_error": "On alloys and other crystals with few anions or none in our tests, it missed measured formation enthalpies by 0.05 eV per atom and volumes by 1.5% on average. Its competing phases and elements may have used any of our builds. Put on one zero, their energies agreed within 0.13 meV per atom in nine of ten, but about one magnetic run in fifty ended in another state."}, "notes": ["The values with spin–orbit coupling rest on a further run, with no atom moved. All the others leave it out. In our tests on six compounds, our DFT code and VASP differed by 0.01 eV per atom on average in the coupling's effect on the formation energy.", "The hull is built from a list of measured and predicted phases of these elements, in the same method. Most of those were relaxed by a learned potential and then loosely by DFT, which in a few left the potential's cell as it was.", "In our tests the cohesive energies of 22 transition metals missed by 0.4 eV per atom on average, and a compound carries its elements' errors in proportion.", "The states at the Fermi level are averaged over about 0.1 eV.", "A label such as Sc1 counts that element's sites, in the structure's order.", "The formation energy is relative to hcp Sc (ferromagnetic in r²SCAN, unlike the real metal; the moments lower that metal by about 40 meV per Sc atom), fcc Au and hcp Zn.", "Our list of phases has no other structure of this formula, so none was compared."], "caution": "Some of these results are doubtful; see the notes after them.", "structure": {"cell": {"a": 3.531, "b": 11.543, "c": 12.599}, "sites": [["Sc", "2a", 0, 0, 0], ["Sc", "4i", 0, 0, 0.2864], ["Au", "2d", 0.5, 0, 0.5], ["Au", "8l", 0, 0.3151, 0.1589], ["Au", "8l", 0, 0.3768, 0.3732], ["Zn", "4h", 0, 0.1831, 0.5]], "relaxed_in": "r²SCAN", "before_relaxation": {"source": "a guess, made by putting other elements into a known structure and scaling its cell", "space_group": "Immm", "cell": {"a": 4.342, "b": 9.047, "c": 13.132}, "sites": [["Sc", "2a", 0, 0, 0], ["Sc", "4i", 0, 0, 0.2977], ["Au", "2d", 0.5, 0, 0.5], ["Au", "8l", 0, 0.2846, 0.1237], ["Au", "8l", 0, 0.3536, 0.3327], ["Zn", "4h", 0, 0.1998, 0.5]]}}, "values": {"formation_energy_eV_per_atom": -0.527, "energy_above_hull_meV_per_atom": 111, "cohesive_energy_eV_per_atom": 3.8, "band_gap_eV": 0.0, "states_at_fermi_level_per_eV_per_atom": 0.46, "unenhanced_sommerfeld_coefficient_mJ_per_K2_per_mol_of_atoms": 1.09, "density_g_per_cm3": 13.18, "volume_Å3_per_atom": 18.34, "magnetic_order": "none", "formation_energy_with_spin_orbit_eV_per_atom": -0.544, "band_gap_with_spin_orbit_eV": 0.0, "states_at_fermi_level_with_spin_orbit_per_eV_per_atom": 0.45, "dimensions_of_bonding": 3, "is_polar": false, "nearest_neighbours_Å": {"Au–Zn": 2.67, "Sc–Au": 2.77}, "neighbours": {"Sc1": "8 Au at 2.77 Å and 4 Sc (2 at 3.53 and 2 at 3.61 Å)", "Sc2": "10 Au (4 at 2.85, 4 at 3.03 and 2 at 3.22 Å), 2 Zn at 3.42 Å and 3 Sc (2 at 3.53 and 1 at 3.61 Å)", "Au1": "4 Zn at 2.75 Å, 4 Au at 2.93 Å and 4 Sc at 3.22 Å", "Au2": "2 Zn at 2.67 Å, 6 Au at 2.79 to 3.26 Å and 2 Sc at 2.85 Å", "Au3": "1 Zn at 2.75 Å, 4 Sc (2 at 2.77 and 2 at 3.03 Å) and 5 Au at 2.79 to 3.20 Å", "Zn": "8 Au (4 at 2.67 and 4 at 2.75 Å)"}, "shortest_distances_of_other_pairs_Å": {"Zn–Zn": 3.53}, "lowest_mixture_of_other_formulas": [{"formula": "ScAu2", "space_group": "I4/mmm", "share_of_atoms": 0.536, "formation_energy_eV_per_atom": -0.874, "structure_is_from": "the Materials Project"}, {"formula": "AuZn", "space_group": "P2_13", "share_of_atoms": 0.286, "formation_energy_eV_per_atom": -0.232, "structure_is_by_analogy": true}, {"formula": "ScAu4", "space_group": "I4/m", "share_of_atoms": 0.179, "formation_energy_eV_per_atom": -0.582, "structure_is_from": "the Materials Project"}], "energy_above_that_mixture_meV_per_atom": 111}, "notes_on_the_results": {"notes": ["DFT reaches this structure both by itself and after a learned potential has taken the relaxation's first steps. No distortion of lower symmetry was looked for, except any that an order of spins or orbitals brings, so the crystal may be unstable against one.", "The crystal's relaxation moved far from the starting structure.", "The AuZn in the mixture lies 10 meV per atom below a measured form, which is in space group Pm-3m (COD 1510322).", "No lower state came from starting with parallel or opposed spins."]}, "run_times": {"relaxation_and_ground_state": ["The learned potential PET-MAD, first guess at the structure, which DFT may not use (14 atoms): 20 s on 4 vCPUs (AMD EPYC).", "Our DFT code, r²SCAN single point, 5 runs (14 atoms): from 12 s (40 k-points, spin-polarised) to 32 s (160 k-points, light settings) on 4 vCPUs, summing to 1.9 min.", "Our DFT code, r²SCAN single point, 9 runs: from 7 s (14 atoms, 135 k-points, spin-polarised, light settings) to 58 s (28 atoms, 80 k-points, spin-polarised, light settings) on 16 vCPUs, summing to 3.6 min.", "Our DFT code, r²SCAN relaxation, 3 runs (14 atoms): from 8 s (81 k-points, 5 steps) to 22 s (192 k-points, 5 steps) on 16 vCPUs (Intel Xeon), summing to 44 s.", "Our DFT code, r²SCAN single point with band energies (14 atoms, 192 k-points, bands at 177 k-points): 19 s on 16 vCPUs (Intel Xeon).", "Our DFT code, r²SCAN single point with density of states (14 atoms, 81 k-points, 648-point k-mesh for the density of states): 14 s on 16 vCPUs (Intel Xeon).", "Our DFT code, r²SCAN+SOC single point with density of states (14 atoms, 81 k-points, 648-point k-mesh for the density of states): 42 s on 16 vCPUs (Intel Xeon).", "Together these used 99 vCPU-minutes."]}}